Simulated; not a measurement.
{"formula": "SrCu2O2", "space_group": "I4_1/amd", "property": "point defect", "of": {"defect": "N on O's site"}, "method": {"name": "HSE06 supercell at one k-point, with the atoms held where r²SCAN left them after a search in PBEsol, and corrected for its size", "program": "VASP 6.6.1, with our DFT code for the band gap and the permittivities, and pydefect 0.10.1 for the correction", "known_error": "Only two deep acceptors' levels were checked, which were 0.06 and 0.13 eV deeper than measured."}, "notes": ["Charges from +1 to −1 were calculated, in a supercell of 50 atoms whose images lie 9.8 Å apart. There, at one mean-value k-point, away from Γ, VASP relaxed seven defect structures with PBEsol, and then, with r²SCAN, the best at each charge that the defect held. A relaxation stops, often at its first step in the second functional, once it is predicted to gain under 4 meV more in the first or 8 meV in the second, and that gain is counted. One that runs out of steps may have up to 50 meV left. The size correction (after Kumagai and Oba) uses a static permittivity of 8.8 to 15.9 by axis.", "Each charge's spin was chosen in PBEsol, at a k-point that splits degenerate levels, so a higher one may be the true one. Only the nearest neighbours are listed, so longer bonds may be left out.", "The remaining notes are on the crystal's structure and ground state.", "r²SCAN binds monovalent Cu in oxides too weakly against divalent Cu and the metal, by about 0.1 eV for each Cu atom in our test against measurement. So it makes Cu₂O unstable against CuO and Cu, though the real one is stable.", "r²SCAN puts Cu's and Ag's filled d levels too high, so such a compound's gap is typically 0.8 to 1.5 eV too narrow, and can close."], "caution": "Some of these results are doubtful; see the notes after them.", "structure": {"origin_choice": 2, "cell": {"a": 5.459, "c": 9.795}, "sites": [["Sr", "4a", 0, 0.75, 0.125], ["Cu", "8d", 0, 0, 0.5], ["O", "8e", 0, 0.25, 0.1251]], "relaxed_in": "r²SCAN", "starting_structure": "a calculated one from the Materials Project"}, "values": {"host_band_gap_eV": 3.19, "stable_charges": [1, 0, -1], "transition_levels": [{"charges": "+1/0", "above_valence_band_eV": 0.24, "below_conduction_band_eV": 2.95}, {"charges": "0/-1", "above_valence_band_eV": 1.14, "below_conduction_band_eV": 2.05}]}, "ground_state": {"method": "r²SCAN", "program": "our DFT code", "energy_above_hull_meV_per_atom": 29, "magnetic_order": "none"}, "notes_on_the_results": {"notes": ["VASP then ran HSE06 on four of the defect's structures and on the perfect cell, with the atoms held. Those are the states that were stable in r²SCAN or might become so, and the hybrid hasn't tested any other charge. The valence-band top is the perfect cell's highest level, moved by r²SCAN's step from its k-point to the true top, and the gap of 3.2 eV is HSE06's by our DFT code.", "As the Fermi level rises through the gap, the defect's charge goes from +1 to 0, then −1. (+1/0) lies 0.24 eV above the valence-band top and 2.95 eV below the conduction-band bottom. (0/−1) lies 1.14 eV above the valence-band top and 2.05 eV below the conduction-band bottom.", "Counting from the valence-band top, the study from r²SCAN's energies, in the same gap, has (+1/0) at 0.81 eV; (0/−1) at 1.41 eV. Not all of that study's levels are settled.", "At a charge of −1, it has 2 Cu at 1.82 Å and 3 Sr at 2.42 to 2.67 Å, where O had 2 Cu at 1.83 Å and 3 Sr at 2.45 to 2.73 Å. At a charge of 0, with one unpaired electron and 48% of the atoms' spin on one N, it has 2 Cu at 1.80 Å and 3 Sr at 2.54 to 2.78 Å, where O had 2 Cu at 1.83 Å and 3 Sr at 2.45 to 2.73 Å. At a charge of +1, with two unpaired electrons and 62% of the atoms' spin on one N and two Cu, it has 2 Cu at 1.80 Å and 3 Sr at 2.52 to 2.82 Å, where O had 2 Cu at 1.83 Å and 3 Sr at 2.45 to 2.73 Å.", "HSE06 often makes so wide a gap too narrow, by a few tenths of an eV or, in the widest, by over 2 eV, so levels may lie further from one edge or both than is given, and one just inside the true gap may be missed."]}, "run_times": {"this_property": ["Our DFT code, r²SCAN single point (10 atoms, 75 k-points): 5 s on 4 vCPUs (Intel Xeon Platinum 8488C).", "Our DFT code, HSE06 single point (10 atoms, 75 k-points): 12 s on 16 vCPUs (AMD EPYC).", "Our DFT code, r²SCAN single point with band energies (10 atoms, 147 k-points, bands at 4 k-points): 7 s on 4 vCPUs (AMD EPYC).", "Our DFT code, r²SCAN DFPT Γ-point phonons, permittivity and Born charges with their ground state (10 atoms, 5×5×5 k-mesh, further k-points of its own for the field's response): 24 s on 16 vCPUs (AMD EPYC).", "pydefect, finite-size charge corrections, 14 runs: 2 to 3 s each on 4 vCPUs, summing to 31 s.", "Its runs, timed or not, include those on the perfect crystal, and the semilocal search for the defect's structures."]}}